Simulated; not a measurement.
{"formula": "BaAgCrTe3", "space_group": "P2_1/m", "property": "band gap and magnetic moments under pressure", "method": {"name": "r²SCAN+rVV10, from cells of slightly less and more volume with the shape and atoms relaxed, at 0 K", "program": "dft", "known_error": "In our tests of r²SCAN on nine mostly stiff crystals without moments, the gap's dE/d ln V was on average 1.0 eV from the measured one and its dE/dP 7 meV per GPa, though a soft crystal's error per GPa can be many times that, and those tests say nothing of a magnet's slopes."}, "notes": ["The remaining notes are on the crystal's structure and ground state.", "The ground state's band edges weren't searched for again with spin–orbit coupling, so its gap with that may be too wide. The ground state's two gaps alone don't show whether spin–orbit coupling has inverted the bands.", "r²SCAN+rVV10 can choose the wrong magnetic order, or give one to a crystal that really has none."], "caution": "Some of these results are doubtful; see the notes after them.", "values": {"gap_slope_with_pressure_meV_per_GPa": 6.3, "gap_slope_with_log_volume_eV": -0.25, "least_direct_gap_slope_with_log_volume_eV": -0.25, "log_moment_slope_with_log_volume": 0.4, "hydrostatic_bulk_modulus_GPa": 40.5}, "structure": {"cell": {"a": 8.261, "b": 4.329, "c": 10.09, "beta": 106.98}, "sites": [["Ag", "2e", 0.0736, 0.25, 0.0906], ["Ba", "2e", 0.2256, 0.25, 0.7776], ["Cr", "2e", 0.6749, 0.25, 0.6494], ["Te", "2e", 0.1109, 0.25, 0.376], ["Te", "2e", 0.5459, 0.25, 0.3689], ["Te", "2e", 0.7158, 0.25, 0.94]], "relaxed_in": "r²SCAN+rVV10", "starting_structure": "a calculated one from the Open Quantum Materials Database"}, "ground_state": {"method": "r²SCAN+rVV10", "program": "dft", "energy_above_hull_meV_per_atom": 29, "band_gap_eV": 0.29, "band_gap_with_spin_orbit_eV": 0.15, "magnetic_order": "antiferromagnetic"}, "notes_on_the_results": {"notes": ["With 1% less and more volume (steps of 0.01 in ln V), and the shape and atoms relaxed, in the same magnetic order, the pressure changes by +0.42 and −0.39 GPa, which is a bulk modulus of 40.5 GPa. Each 1% of volume changes a by 0.56%, b by 0.24% and c by 0.20%, and the angles too.", "The r²SCAN+rVV10 gap changes by +3 meV when squeezed and by −2 meV when stretched, so dE/d ln V is −0.25 eV and dE/dP is 6.3 meV per GPa.", "The gap stays direct, so the least direct gap has nearly the same slope.", "The integral of the spin density's size, which is 0.70 μB per atom, changes by −0.40% when squeezed and by +0.40% when stretched, so d ln m/d ln V is 0.40.", "A slope of under 1 eV in the volume is within the method's error, so even its sign is unsure.", "Spin–orbit coupling may invert the bands, and these values, which leave it out, could then be far off.", "The remaining notes are on the crystal's structure and ground state.", "Calculated moments can open a gap as narrow as this crystal's in one that is really a metal, as r²SCAN's do in TaSe₂, though a real gap may also be wider."]}, "run_times": {"this_property": ["r²SCAN+rVV10 relaxation in a fixed cell, 9 runs (24 atoms, 60 k-points, spin-polarised): from 29 s (1 step) to 1.7 min (4 steps) on 16 vCPUs, summing to 11 min.", "r²SCAN+rVV10 single point with band energies, 3 runs (24 atoms, 60 k-points, spin-polarised): from 66 s to 1.7 min (both of those: bands at 70 k-points) on 16 vCPUs (AMD EPYC), summing to 4.1 min.", "Together these used 4.0 vCPU-hours."]}}